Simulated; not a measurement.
{"formula": "RbCuPdF5", "space_group": "Imma", "property": "surface energy and work function", "of": {"face": "(1 1 0)", "terminations": ["half a plane of RbF, with 2 F at 0.28 Å beneath it as cut", "half a plane of RbF, with 2 F at 0.28 Å beneath it as cut"]}, "method": {"name": "r²SCAN on a slab", "program": "dft", "known_error": "In our r²SCAN tests on four faces of Fe and Ni, work functions were 0.25 to 1.0 eV too low, and Fe's mean surface energy matched measurement; other magnets' are untested."}, "notes": ["The slab was started in the crystal's magnetic order, and no other was tried at the face.", "The surface stress is rough: in our test on one face of a metal, it went from 0.8 to 1.9 N/m with the mesh and the thickness.", "The moments are sizes, for each element's outermost atoms, however deep those lie. Each is within a sphere whose radius is about 0.4 of its atom's shortest bond, so a change in that bond at the face changes the value by that alone.", "The cut leaves half of one plane on each side, and a face that ends in a whole plane can have very different values.", "The cut breaks 15.3 Rb–F (2.79 to 3.16 Å) and 5.7 Cu–F (1.91 to 2.07 Å) bonds per nm², for the two new faces together.", "The slab's two sides end in the same planes, but their atoms may lie differently, so its energy and stress are their means, and any pair of numbers has one for each.", "The slab is bare and stoichiometric. A learned potential (PET-OMat) chose its cut and starting positions, from which r²SCAN relaxed it, with its middle held. A reconstruction may have been missed, and no other thickness was tried.", "The remaining notes are on the crystal's structure and ground state.", "r²SCAN can choose the wrong magnetic order, or give one to a crystal that really has none."], "caution": "Some of these results are doubtful; see the notes after them.", "values": {"mean_surface_energy_J_per_m2": 0.43, "work_function_eV": [5.34, 5.42], "mean_tensile_surface_stress_averaged_over_directions_N_per_m": 0.0, "outer_atoms_move_out_from_slab_middle_A": [{"F": -0.22, "Rb": -0.15}, {"F": -0.22, "Rb": -0.11}], "moment_within_spheres_of_topmost_atoms_μB": [{"Cu": 0.63}, {"Cu": 0.61}], "their_moment_within_spheres_in_the_crystal_μB": [{"Cu": 0.75}, {"Cu": 0.75}]}, "structure": {"cell": {"a": 6.301, "b": 7.245, "c": 10.88}, "sites": [["Rb", "4e", 0, 0.25, 0.5807], ["Cu", "4a", 0, 0, 0], ["Pd", "4c", 0.25, 0.25, 0.25], ["F", "4e", 0, 0.25, 0.9446], ["F", "16j", 0.2444, 0.0584, 0.1208]], "relaxed_in": "r²SCAN", "starting_structure": "a calculated one from the Materials Cloud three-dimensional crystals database, as copied in the data set Massive Atomic Diversity", "slab": {"atoms": 96, "thickness_A": 14.3, "surface_cell": {"a": 7.26, "b": 14.51, "gamma": 97.1}}}, "ground_state": {"method": "r²SCAN", "program": "dft", "energy_above_hull_meV_per_atom": 16, "magnetic_order": "antiferromagnetic"}, "notes_on_the_results": {"notes": ["Relaxing moves Rb atoms by up to 1.2 Å, so the values are of a face that has rearranged, and may no longer end as it was cut.", "The slab has a gap of 0.12 eV, at whose middle the Fermi level is taken.", "Another cut of this face gives 0.42 J/m², as the mean of its two sides.", "The remaining notes are on the crystal's structure and ground state.", "Without a U, the gap in r²SCAN of a compound with moments on an open d shell can be several times too narrow."]}, "run_times": {"this_property": ["The learned potential PET-OMat, first guess at the structure, which DFT may not use (32 atoms): 11 s on 4 vCPUs (Intel Xeon).", "The learned potential PET-OMat, screening and relaxations of candidate slabs, 4 runs: from 99 s (at most 96 atoms, 1 face) to 7.3 min (at most 96 atoms, 9 faces) on 16 vCPUs (AMD EPYC), summing to 17 min.", "r²SCAN relaxation in a fixed cell, 4 runs (spin-polarised, cell with vacuum): from 2.9 min (32 atoms, 25 k-points, 5 steps) to 20 min (96 atoms, 15 k-points, 6 steps) on 16 vCPUs (Intel Xeon), summing to 51 min.", "r²SCAN single point, 7 runs (spin-polarised): from 97 s (32 atoms, 384 k-points) to 29 min (96 atoms, 32 k-points, cell with vacuum) on 16 vCPUs, summing to 80 min.", "r²SCAN single point with band energies, 3 runs (spin-polarised, cell with vacuum): from 4.0 min (32 atoms, 64 k-points, bands at 20 k-points) to 40 min (96 atoms, 32 k-points, bands at 17 k-points) on 16 vCPUs (Intel Xeon), summing to 68 min.", "Together these used 58 vCPU-hours.", "These runs were for 4 cuts of its faces together."]}}